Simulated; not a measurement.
{"formula": "NiO", "space_group": "Fm-3m", "property": "the optical frequencies, with the atoms that move in each", "method": {"name": "lattice dynamics at Γ, starting from the crystal as relaxed in r²SCAN+D3", "program": "our DFT code", "run_in": "r²SCAN+D3", "as_run": ["Our DFT code calculated the vibrations at Γ from displacements in r²SCAN+D3, for the relaxed crystal, in its magnetic order and averaged over that order's domains."], "in_general": "The harmonic frequencies at the zone centre of the primitive cell are calculated in the ground state's own method and magnetic order, for a metal or an insulator. They leave out the longitudinal shift, anharmonicity and the rest of the zone, so they can't show that a crystal is stable. Against 15 or more crystals' measurements, r²SCAN's and HSE06's highest frequency was typically 2 or 3% off, more if soft. Our DFT code gives the force constants, or VASP the forces on displaced atoms, from which our own scripts take them. The scripts impose the crystal's symmetry and the acoustic sum rule, and find the modes."}, "notes": ["Our DFT code calculated the vibrations at Γ from displacements in r²SCAN+D3, for the relaxed crystal, in its magnetic order and averaged over that order's domains."], "caution": "Some of these results are doubtful; see the notes after them.", "structure": {"cell": {"a": 4.154}, "sites": [["Ni", "4a", 0, 0, 0], ["O", "4b", 0.5, 0.5, 0.5]], "relaxed_in": "r²SCAN+D3", "starting_structure": "a measured one from the Crystallography Open Database"}, "values": {"lowest_optical_vibration_at_Γ_in_cm⁻¹": 391, "highest_vibration_at_Γ_without_the_longitudinal_shift_in_cm⁻¹": 391}, "notes_on_the_results": {"notes": ["Optical vibrations at Γ in cm⁻¹: 391 (×3). Its kinetic energy is 79% O and 21% Ni. In a polar crystal these are the transverse frequencies.", "Each element's frequency in cm⁻¹, if one of its atoms moved in every primitive cell, all in step, with the other atoms held, as a root mean square over sites and directions: Ni 181 and O 347. That leaves out the forces between an atom and its own copies, the nearest 2.9 Å away, so an atom that moved alone could be far faster. The root mean square of all the frequencies at Γ, with the three acoustic ones as zero, is 277 cm⁻¹."], "on_the_method": {"caveats": ["D3's coefficients change steeply with this crystal's size, which may have given it a false cell, energy, modulus or magnetic order."]}}, "run_times": {"this_calculation": ["Our DFT code, r²SCAN+D3 finite-difference Γ-point phonons with their ground state (4 atoms, 500 k-points, spin-polarised): 24 s on 16 vCPUs (Intel Xeon)."]}}